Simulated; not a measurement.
{"step": "cyclo[C(O)CCH2CHCCCH2CH2]* → cyclo[C(O)CCHCHCCCH2CH2]* + H*", "face": "Ir(100)", "about": "Part of a network of reactions for the thermal atomic layer deposition of Ir on itself. The slab was cut from the crystal at rev-vdW-DF2's lattice (a = 3.859 Å), and is 7.7 Å thick, with its lowest 60% of atoms held. In rev-vdW-DF2 its surface energy is 22% above that of the lowest face that was tried, (111). In rev-vdW-DF2's tests of this slab with Cl, CO and an adatom, a finer k-mesh than the energies' moved an energy of adsorption by up to 0.009 eV (0.5%), a wider cell (where the site was the same) by 0.02 eV (0.9%), and more held layers by 0.06 eV (3.3%), where the percentages are of those energies' mean size. This face is as it was cut. A real clean Ir(100) takes on a denser, nearly hexagonal top layer, which many adsorbates undo, and which wasn't calculated.", "method": "Plane-wave PAW DFT in our DFT code. rev-vdW-DF2 made the structures and vibrations, from starts that learned potentials proposed, and r²SCAN+rVV10, optB88-vdW and RPBE are single points on those structures. optB88-vdW is close kin to rev-vdW-DF2, so their agreement shows little, and RPBE has no dispersion, so it binds large fragments too weakly. A star marks what is adsorbed. Each fragment is alone in its cell on a clean face, where a film that grows is crowded and rough. Energies are electronic, with no zero-point energy unless they say so. The slab is Ir80, with its lowest 48 atoms held, in a cell of 1.19 nm² by 25 Å, with a dipole correction. Its k-mesh is 2×2 shifted for structures and 3×3 shifted for energies, which are extrapolated from a Gaussian smearing of 0.2 eV. Each energy had a search for lower electronic states. rev-vdW-DF2's also tested for a magnet, and the other methods have spin only where it found one. Wavenumbers are with the slab held still, so by the reduced mass the stretch of a bond to one of its atoms is too low, by up to about half where that atom is much the lighter. Reactants and products are each at their lowest found, and apart, from runs that aren't among those timed here. Atoms count as bonded within 1.22 times the sum of their covalent radii plus 0.1 Å, and hollows of different stacking aren't told apart.", "search": "The learned potential PET-MAD began 18 scans and 40 guesses with the bonds half made, and refined the lowest, which it also tried at 24 other places. Another learned potential climbed from 32 copies of the lowest tops. DFT tried 3 of the lowest paths, and a lower one may exist. Moves between sites and conformers are taken to be faster than the step. One calculator jumped between all these structures, which is the likely cause of any warning on its trajectory's energy.", "known_errors": ["Against 15 barriers of small molecules on Ru, Rh, Ir and NiAl, derived from measurements (three are those of functionals that match molecular beams, one of them RPBE), the mean absolute error was 0.41 eV (46% of the mean size) in rev-vdW-DF2, 0.50 (55%) in r²SCAN+rVV10, 0.35 (39%) in optB88-vdW and 0.16 (18%) in RPBE. On average rev-vdW-DF2 put the 7 from the gas 0.56 eV (77%) too low, the 5 splittings on the surface 0.29 eV (31%) too low and the 3 recombinations 0.28 eV (22%) too high. In rev-vdW-DF2, 29 differences between them of over 0.2 eV (0.87 on average) were 58% off, and 86% had the right sign. So rev-vdW-DF2 missed our pass mark (0.2 eV and 25%, with differences under 50% off and 85% right in sign). RPBE met it. Trends between faces are barely tested. No measured case had a halogen, a precursor or a large ligand, or was on Mo or a silicide.", "A random 162 steps were searched again on PET-MAD alone, about three times as hard and from another seed. In rev-vdW-DF2 its top was over 0.1 eV lower (about 14% of a typical barrier) in 24, and that much higher in 11. Only 10 of the lower ones were converged saddles that lead to the products, and those were at most 0.5 eV lower.", "As a test of the program alone, VASP made r²SCAN+rVV10 single points on the same structures for 1099 steps of smaller fragments without spin. Its barriers differed from our DFT code's by a mean 0.004 eV (0.6% of their mean size), and by at most 0.03."], "outcome": "The top is a saddle that was converged on DFT's forces, with a negative curvature along its mode. DFT relaxations from its two sides gave the structures before and after it. Those could stop at 0.05 eV/Å, so either may be a shelf and no true minimum.", "top_above_the_reactants_eV": {"rev-vdW-DF2": 0.69, "r²SCAN+rVV10": 0.66, "optB88-vdW": 0.74, "RPBE": 0.72, "range": "0.08 eV, 11% of their mean size (0.08 eV without RPBE)"}, "reaction_energy_eV": {"rev-vdW-DF2": -0.11, "r²SCAN+rVV10": -0.21, "optB88-vdW": -0.04, "RPBE": -0.06, "range": "0.17 eV, 162% of their mean size (0.17 eV without RPBE)", "signs": "agree"}, "rates": {"about": "By transition-state theory, at kT/h over the highest in free energy of the top and the two sides, with no tunnelling, diffusion or count of equivalent paths. Where two fragments meet, a constant is per site, and is to be multiplied by both coverages. The adsorbate's atoms vibrate harmonically on a rigid slab, with imaginary modes and those under 50 cm⁻¹ raised to that, which understates the entropy of what is loosely bound.", "°C": [200, 300, 400], "forward": {"rev-vdW-DF2_zero_point_change_to_the_top_eV": -0.17, "rev-vdW-DF2_prefactor_over_the_top_at_300_°C_per_s": "1.6e+13", "log10_rate_constant_per_s": {"rev-vdW-DF2": [7.6, 8.6, 9.4], "r²SCAN+rVV10": [7.9, 8.9, 9.6], "optB88-vdW": [7.0, 8.1, 9.0], "RPBE": [7.2, 8.3, 9.1], "range": [0.9, 0.8, 0.6], "range_without_RPBE": [0.9, 0.8, 0.6]}}, "backward": {"rev-vdW-DF2_zero_point_change_to_the_top_eV": -0.02, "rev-vdW-DF2_prefactor_over_the_top_at_300_°C_per_s": "1.3e+13", "log10_rate_constant_per_s": {"rev-vdW-DF2": [4.7, 6.2, 7.3], "r²SCAN+rVV10": [4.0, 5.6, 6.8], "optB88-vdW": [4.9, 6.4, 7.4], "RPBE": [4.9, 6.3, 7.4], "range": [0.9, 0.8, 0.6], "range_without_RPBE": [0.9, 0.8, 0.6]}}}, "in_rev-vdW-DF2": {"apart": {"cyclo[C(O)CCH2CHCCCH2CH2]*": "O to 2 Ir; C to 1 Ir (×2); C to 2 Ir (×3)", "H*": "H to 2 Ir", "cyclo[C(O)CCHCHCCCH2CH2]*": "O to 2 Ir; C to 1 Ir (×3); C to 2 Ir (×3)"}, "along_the_path": {"before": {"eV_against_the_top_on_the_structures_mesh": -0.59, "parting_C4–H5_Å": 1.1, "bonded": "O to 2 Ir; C to 1 Ir (×2); C to 2 Ir (×3)"}, "top": {"eV_against_the_top_on_the_structures_mesh": 0.0, "parting_C4–H5_Å": 1.66, "bonded": "O to 2 Ir; C to 1 Ir (×2); C to 2 Ir (×3); H to 1 Ir"}, "after": {"eV_against_the_top_on_the_structures_mesh": -0.81, "parting_C4–H5_Å": 2.78, "bonded": "O to 2 Ir; C to 1 Ir (×3); C to 2 Ir (×3); H to 2 Ir"}}, "at_the_top": {"bonds_to_the_slab_Å": {"O1–Ir(s)": [2.16, 2.23], "C2–Ir(s)": [2.23], "C3–Ir(s)": [1.99, 2.18], "H5–Ir(s)": [1.66], "C7–Ir(s)": [2.2], "C9–Ir(s)": [2.02, 2.19], "C10–Ir(s)": [2.03, 2.19]}, "own_bonds_Å": {"O1–C2": 1.38, "C2–C3": 1.45, "C3–C4": 1.49, "C4–C7": 1.46, "C7–C9": 1.45, "C9–C10": 1.41, "C10–C11": 1.52, "C2–C14": 1.53, "C11–C14": 1.55}, "bader_charge_e": -0.9, "bader_charges_e": {"O1": -0.97, "C2": 0.48, "C3": -0.22, "C4": -0.01, "C7": -0.05, "C9": -0.27, "C10": -0.17, "C11": 0.06, "C14": 0.05}, "work_function_eV": {"clean": 5.81, "with_it": 4.53}, "d_band_centre_of_the_bonded_atoms_when_clean_eV": -2.02, "largest_move_of_a_slab_atom_Å": 0.22, "wavenumbers_cm-1": "833i 140 164 199 207 239 301 312 320 361 413 441 474 494 500 530 569 628 705 728 748 817 832 870 921 935 950 998 1035 1043 1101 1163 1176 1247 1252 1279 1295 1298 1402 1417 1425 1828 2931 2947 2975 2986 3006 3053", "structure_Å": "O1 0.00 0.00 1.67; C2 -1.28 0.39 2.01; C3 -2.43 -0.39 1.60; C4 -3.76 -0.35 2.27; H5 -4.79 -1.51 1.69; H6 -3.85 -0.96 3.18; C7 -4.48 0.91 2.23; H8 -5.27 1.10 2.96; C9 -3.82 2.01 1.53; C10 -2.70 2.85 1.65; C11 -1.79 2.79 2.87; H12 -2.29 3.26 3.74; H13 -0.89 3.39 2.65; C14 -1.37 1.34 3.22; H15 -0.38 1.35 3.70; H16 -2.07 0.90 3.94; Ir(s) 0.41 -1.50 0.07; Ir(s) 0.45 1.36 0.05; Ir(s) -2.25 1.28 0.21; Ir(s) -2.32 -1.56 0.00; Ir(s) -5.05 -1.48 0.06; Ir(s) -5.13 1.31 0.16; Ir(s) -2.32 4.06 0.06"}}, "run_times": ["a search for a fragment's poses with the learned potential PET-MAD (96 atoms): 689 s on 16 vCPUs (AMD EPYC).", "a search for a step's saddles with the learned potential PET-MAD (96 atoms): 1,225 s on 16 vCPUs (Intel Xeon).", "rev-vdW-DF2 search for a saddle and its ends in our DFT code, with the learned potential PET-MAD choosing the steps, 2 runs (96 atoms): 833 to 2,251 s each on 16 vCPUs (AMD EPYC, Intel Xeon).", "rev-vdW-DF2 relaxation of a slab in our DFT code (80 atoms): 58 s on 16 vCPUs (Intel Xeon).", "rev-vdW-DF2 single point on a slab in our DFT code, with a search for lower electronic states, 3 runs (80 to 96 atoms): 29 to 641 s each on 16 vCPUs (AMD EPYC).", "r²SCAN+rVV10 single point on a slab in our DFT code, with a search for lower electronic states, 2 runs (80 to 96 atoms): 193 to 662 s each on 16 vCPUs (AMD EPYC, Intel Xeon).", "optB88-vdW single point on a slab in our DFT code, with a search for lower electronic states, 2 runs (80 to 96 atoms): 49 to 91 s each on 16 vCPUs (AMD EPYC).", "RPBE single point on a slab in our DFT code, with a search for lower electronic states, 2 runs (80 to 96 atoms): 41 to 56 s each on 16 vCPUs (AMD EPYC).", "searches for saddles and their ends with a learned potential, and not DFT (96 atoms): 23 s on one shared H100.", "rev-vdW-DF2 force constants of an adsorbate by finite differences in our DFT code, 3 runs (96 atoms): 582 to 2,006 s each on 16 vCPUs (AMD EPYC, Intel Xeon)."]}